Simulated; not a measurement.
{"material": "amorphous SiO₂/largely crystalline HfO₂ with an oxide layer of 75% Ga and 25% Nd", "family": "dipole layers between amorphous silica and largely crystalline hafnia", "design": {"dopant": "Ga", "codopant": "Nd", "share": 25}, "added_cations_1e14_per_cm2": {"Ga": 5.44, "Nd": 1.81}, "method": "Learned potentials made this structure. NEP89 quenched the two films, and PET-MAD relaxed them, and then, with every mass set to 25 u, melted the middle of the stack at 5000 K, held it at 3200 K for 4.5 ps, cooled it to 1400 K in 9 ps and then to 100 K, and relaxed it. r²SCAN in our DFT code at 500 eV (PAW, Γ point, dipole correction) then relaxed it for up to 12 steps, towards 0.12 eV/Å. Atoms tagged 0 stayed where the potentials put them, and those tagged 2 moved as one body. The undoped stacks' and crystalline oxides' values were calculated beforehand in our DFT code, with the same PAW files. A threshold shift is the vacuum step of a blank, which is the same stack with a layer of HfO₂, less this stack's. The learned potential is poor for open 4f shells, so it melted La in place of Nd, and only the DFT relaxation tells the two apart. There Nd is trivalent, with its 4f electrons held in the core, so their levels are left out of the gap.", "check_against_measurements": "This method missed its check: for six elements, differences between mean shifts were 0.32 V off, where 0.25 was allowed and predicting no change gives 0.44. That supports a large change's direction, and not its size. The other quantities are unchecked. No measured shift was compared for Ga. No measured shift was compared for Nd.", "limits": "There is no silicon channel, gate metal or fixed charge, and the layer was put at the interface by hand. The potentials have no explicit long-range electrostatics. PET-MAD's energies favour large dipoles more than r²SCAN's do, so it probably exaggerates differences between layers. The slab's free faces can set its gap. The melt's height is fixed by an assumed volume for each oxide, which the added thickness mostly repeats.", "note": "This is one small glass. Its step scatters from glass to glass by 0.6 to 1.2 V, depending on the layer, so only the mean of many is a prediction. A state's shares are as our DFT code divides it among the atoms, and another division would give other shares.", "caution": "Some of these results are doubtful; see the notes after them.", "zero_of_the_shifts": "The blank only adds HfO₂ to HfO₂, which should shift nothing, yet its vacuum step lies 0.26 ± 0.05 V from that of the stack with no layer, for an unknown cause. So the zero of these shifts is unsure by about that much, and those from the blank were mostly more negative than the measured ones. This layer's mean shift is negative from the blank and positive from the stack with no layer, so the calculation doesn't show which way it moves a threshold.", "threshold_shift_of_all_cells_V": {"mean": -0.177, "standard_error": 0.075, "cells": 128, "mean_from_the_stack_with_no_layer": 0.088}, "r2SCAN": {"vacuum_step_hafnia_less_silica_eV": -1.162, "slab_gap_eV": 3.988, "highest_filled_state_shares": {"Si": 0.0, "O": 0.96, "Hf": 0.03, "Ga": 0.01, "Nd": 0.0}, "lowest_empty_state_shares": {"Si": 0.05, "O": 0.59, "Hf": 0.06, "Ga": 0.28, "Nd": 0.03}, "threshold_shift_V": -0.679, "largest_force_left_eV_per_angstrom": 0.081, "dopants": {"Ga": {"effective_coordination_number": 3.87, "oxygen_bond_angstrom": 1.844, "share_of_its_oxygens_on_Si": 0.5, "share_of_its_oxygens_on_Hf": 0.5}, "Nd": {"effective_coordination_number": 4.61, "oxygen_bond_angstrom": 2.342, "share_of_its_oxygens_on_Si": 0.75, "share_of_its_oxygens_on_Hf": 0.0}}, "Si_O_Si_bridges": 41, "oxygens_on_one_Si": 14, "O_O_bonds": 0}, "structure_from_the_learned_potentials": {"cell_angstrom": [10.5, 10.5, 29.0], "elements": "Si O O O O Si Si O O O Si O Si O O Si Si O Si Si O O O O O O O Si O O Si O O O O O O O Si O Si Si O O Si O Si O O O O Si O O O O Si O O O Si O O Si O O Si O O Si Si Si O O O O Hf O O Hf Hf O O O O O Hf O O O O O Hf O O O Hf O O O O O O Hf O O Hf Hf Hf O O O O O Hf O O Hf Hf Hf O O Hf O O Hf O O O O Hf Hf O O Hf O Hf O Hf Hf O Hf Hf O Ga Nd O O O O Ga O O O O Ga Ga Nd O Ga O Ga O O", "tags": "11111010010010001101010101001101001111001001101010010010000111100101101111211121121112111212112221221111212212122111111222222121212211222212222211111111111111111111", "positions_angstrom": [[6.149, 3.215, 14.882], [3.802, 8.467, 11.876], [5.086, 0.391, 11.457], [0.095, 4.197, 16.058], [0.65, 4.49, 12.421], [1.683, 9.349, 6.048], [9.123, 6.97, 9.716], [3.358, 4.165, 8.644], [4.925, 0.256, 5.805], [8.2, 7.974, 10.52], [9.61, 0.079, 6.232], [5.833, 0.377, 8.272], [4.082, 1.678, 11.455], [0.012, 7.313, 8.924], [5.95, 8.423, 5.476], [5.747, 9.278, 8.542], [8.449, 2.144, 10.142], [4.832, 3.08, 11.807], [7.364, 8.308, 6.32], [6.42, 3.301, 11.986], [2.105, 6.207, 7.891], [0.03, 9.495, 16.06], [8.967, 1.576, 6.054], [5.256, 2.931, 17.992], [4.511, 8.769, 7.597], [5.553, 8.803, 10.036], [7.072, 8.589, 7.903], [4.584, 9.181, 6.003], [9.332, 3.308, 10.894], [3.108, 1.35, 12.653], [1.116, 0.447, 8.353], [5.772, 4.76, 14.755], [8.209, 4.13, 6.744], [3.106, 8.949, 5.325], [10.258, 1.59, 15.771], [4.011, 6.097, 13.02], [9.11, 0.727, 10.615], [10.32, 9.957, 12.428], [8.014, 2.541, 6.976], [8.266, 6.064, 8.645], [0.911, 0.375, 16.116], [0.682, 6.831, 7.52], [0.907, 7.991, 6.441], [4.856, 2.126, 15.143], [5.157, 9.285, 11.527], [1.533, 2.036, 8.338], [10.374, 3.111, 12.14], [8.243, 2.182, 8.548], [1.352, 5.027, 10.026], [2.145, 10.183, 7.36], [6.48, 2.259, 6.568], [0.16, 0.384, 11.179], [10.131, 0.107, 7.79], [10.202, 5.732, 6.864], [0.73, 1.833, 11.689], [7.892, 6.78, 6.151], [8.597, 5.654, 7.095], [3.987, 2.076, 7.378], [8.492, 9.428, 5.912], [9.701, 6.135, 11.059], [0.255, 3.004, 14.959], [1.67, 6.874, 11.925], [7.044, 2.226, 10.921], [5.31, 1.259, 7.009], [0.48, 10.253, 5.354], [3.466, 1.857, 9.975], [3.064, 2.584, 8.576], [1.071, 10.424, 9.908], [3.598, 6.317, 10.286], [2.675, 5.5, 9.211], [3.31, 6.912, 11.827], [0.734, 5.692, 11.354], [0.153, 7.825, 19.818], [1.588, 5.578, 17.94], [1.905, 9.216, 21.861], [8.856, 0.214, 17.948], [7.255, 9.304, 18.476], [3.228, 4.7, 16.059], [8.904, 9.216, 21.86], [5.465, 6.754, 19.518], [1.925, 6.83, 19.524], [3.655, 8.89, 23.674], [7.218, 0.063, 20.07], [9.744, 2.854, 13.654], [0.128, 0.041, 19.978], [1.901, 1.243, 21.66], [0.076, 4.049, 18.357], [8.829, 5.278, 18.071], [3.719, 7.776, 19.329], [5.404, 3.964, 21.86], [3.929, 7.237, 15.802], [8.905, 3.968, 21.863], [3.793, 8.478, 17.223], [7.133, 2.621, 19.727], [3.654, 1.197, 23.614], [0.153, 6.449, 23.625], [3.656, 10.329, 22.143], [3.564, 5.345, 19.916], [7.154, 6.448, 23.619], [1.905, 3.968, 21.858], [0.119, 5.294, 20.005], [7.362, 0.41, 15.426], [1.79, 8.273, 17.883], [5.295, 1.498, 19.538], [0.157, 3.638, 23.673], [5.464, 5.398, 18.034], [5.404, 7.744, 23.25], [0.153, 10.331, 22.144], [7.077, 4.055, 18.282], [7.153, 3.638, 23.675], [0.122, 2.588, 19.796], [0.153, 8.892, 23.673], [8.902, 1.244, 21.663], [7.204, 3.03, 16.126], [3.654, 4.136, 18.234], [7.148, 5.302, 19.997], [3.631, 0.214, 19.878], [8.89, 1.487, 19.616], [8.899, 6.659, 19.556], [8.904, 7.744, 23.251], [8.905, 6.495, 21.666], [3.656, 6.448, 23.622], [5.404, 2.492, 23.25], [5.402, 1.243, 21.664], [0.154, 1.198, 23.616], [1.959, 1.506, 19.504], [7.152, 8.889, 23.674], [1.29, 0.46, 17.698], [5.402, 6.491, 21.666], [8.776, 8.172, 13.992], [8.904, 2.493, 23.249], [1.903, 7.745, 23.254], [1.892, 3.026, 18.025], [2.063, 0.425, 15.07], [0.155, 5.083, 22.151], [5.405, 9.214, 21.858], [3.655, 5.082, 22.149], [7.155, 1.197, 23.621], [0.089, 9.256, 18.358], [7.155, 5.08, 22.148], [1.903, 6.495, 21.669], [1.904, 2.493, 23.246], [7.156, 10.331, 22.147], [3.654, 3.639, 23.674], [5.609, 0.628, 16.123], [7.536, 6.817, 12.4], [1.775, 3.038, 14.526], [3.608, 2.7, 19.791], [4.204, 10.068, 16.214], [0.966, 6.786, 14.999], [8.396, 1.519, 16.543], [6.905, 4.788, 11.81], [8.908, 2.763, 17.919], [6.101, 0.49, 17.897], [8.898, 8.135, 18.01], [1.56, 5.481, 16.055], [3.071, 1.768, 14.375], [8.151, 10.342, 13.142], [6.356, 8.918, 12.559], [10.279, 8.056, 14.92], [5.723, 8.184, 17.872], [4.226, 5.743, 14.833], [7.194, 7.844, 19.903], [6.819, 2.673, 13.479]]}, "structure_after_r2SCAN": {"cell_angstrom": [10.5, 10.5, 29.0], "elements": "Si O O O O Si Si O O O Si O Si O O Si Si O Si Si O O O O O O O Si O O Si O O O O O O O Si O Si Si O O Si O Si O O O O Si O O O O Si O O O Si O O Si O O Si O O Si Si Si O O O O Hf O O Hf Hf O O O O O Hf O O O O O Hf O O O Hf O O O O O O Hf O O Hf Hf Hf O O O O O Hf O O Hf Hf Hf O O Hf O O Hf O O O O Hf Hf O O Hf O Hf O Hf Hf O Hf Hf O Ga Nd O O O O Ga O O O O Ga Ga Nd O Ga O Ga O O", "tags": "11111010010010001101010101001101001111001001101010010010000111100101101111211121121112111212112221221111212212122111111222222121212211222212222211111111111111111111", "positions_angstrom": [[5.909, 2.938, 14.722], [3.699, 8.457, 11.858], [5.109, 0.334, 11.495], [-0.125, 3.928, 15.887], [0.538, 4.465, 12.392], [1.683, 9.349, 6.048], [9.112, 7.001, 9.688], [3.358, 4.165, 8.644], [4.925, 0.256, 5.805], [8.196, 8.03, 10.468], [9.61, 0.079, 6.232], [5.833, 0.377, 8.272], [4.003, 1.549, 11.418], [0.012, 7.313, 8.924], [5.95, 8.423, 5.476], [5.747, 9.278, 8.542], [8.326, 2.151, 10.135], [4.649, 2.971, 11.87], [7.364, 8.308, 6.32], [6.249, 3.242, 11.926], [2.105, 6.207, 7.891], [-0.226, 9.219, 15.846], [8.967, 1.576, 6.054], [4.948, 2.584, 17.742], [4.511, 8.769, 7.597], [5.496, 8.773, 10.018], [7.072, 8.589, 7.903], [4.584, 9.181, 6.003], [9.19, 3.339, 10.844], [2.928, 1.058, 12.468], [1.116, 0.447, 8.353], [5.501, 4.472, 14.663], [8.209, 4.13, 6.744], [3.106, 8.949, 5.325], [10.014, 1.308, 15.54], [3.881, 6.041, 12.978], [8.986, 0.745, 10.674], [10.272, 9.985, 12.423], [8.014, 2.541, 6.976], [8.266, 6.064, 8.645], [0.652, 0.096, 15.909], [0.682, 6.831, 7.52], [0.907, 7.991, 6.441], [4.65, 1.81, 14.898], [5.077, 9.221, 11.511], [1.533, 2.036, 8.338], [10.253, 3.104, 12.053], [8.243, 2.182, 8.548], [1.339, 5.019, 10.021], [2.145, 10.183, 7.36], [6.48, 2.259, 6.568], [0.091, 0.398, 11.16], [10.131, 0.107, 7.79], [10.202, 5.732, 6.864], [0.652, 1.881, 11.549], [7.892, 6.78, 6.151], [8.597, 5.654, 7.095], [3.987, 2.076, 7.378], [8.492, 9.428, 5.912], [9.632, 6.121, 11.02], [0.046, 2.745, 14.799], [1.573, 6.874, 11.89], [6.858, 2.266, 10.764], [5.31, 1.259, 7.009], [0.48, 10.253, 5.354], [3.5, 1.767, 9.909], [3.064, 2.584, 8.576], [1.004, 10.413, 9.899], [3.564, 6.334, 10.282], [2.675, 5.5, 9.211], [3.212, 6.904, 11.811], [0.664, 5.668, 11.331], [-0.167, 7.504, 19.579], [1.292, 5.296, 17.723], [1.585, 8.869, 21.605], [8.554, -0.114, 17.692], [6.948, 8.957, 18.223], [2.956, 4.354, 15.861], [8.584, 8.869, 21.604], [5.155, 6.417, 19.268], [1.627, 6.536, 19.297], [3.336, 8.542, 23.418], [6.903, -0.278, 19.809], [9.544, 2.741, 13.495], [-0.208, -0.289, 19.736], [1.581, 0.896, 21.404], [-0.208, 3.737, 18.132], [8.518, 4.944, 17.833], [3.427, 7.477, 19.131], [5.084, 3.617, 21.604], [3.448, 6.878, 15.76], [8.585, 3.62, 21.607], [3.492, 8.259, 17.049], [6.838, 2.276, 19.466], [3.334, 0.85, 23.358], [-0.166, 6.102, 23.368], [3.336, 9.981, 21.887], [3.261, 5.027, 19.666], [6.835, 6.1, 23.363], [1.586, 3.62, 21.602], [-0.194, 4.975, 19.764], [7.17, 0.15, 15.138], [1.496, 8.001, 17.69], [5.0, 1.151, 19.27], [-0.163, 3.291, 23.417], [5.17, 5.06, 17.783], [5.084, 7.396, 22.994], [-0.166, 9.983, 21.888], [6.779, 3.718, 18.038], [6.833, 3.291, 23.419], [-0.169, 2.267, 19.576], [-0.166, 8.544, 23.417], [8.582, 0.897, 21.407], [6.94, 2.721, 15.973], [3.37, 3.808, 17.996], [6.834, 4.969, 19.749], [3.327, -0.13, 19.575], [8.605, 1.154, 19.375], [8.589, 6.328, 19.305], [8.584, 7.397, 22.994], [8.586, 6.148, 21.41], [3.336, 6.1, 23.366], [5.084, 2.145, 22.993], [5.082, 0.896, 21.407], [-0.166, 0.85, 23.36], [1.665, 1.207, 19.273], [6.833, 8.542, 23.418], [1.001, 0.164, 17.49], [5.082, 6.144, 21.41], [8.641, 8.044, 13.731], [8.585, 2.145, 22.993], [1.584, 7.398, 22.997], [1.601, 2.716, 17.803], [1.832, 0.101, 14.895], [-0.165, 4.735, 21.894], [5.086, 8.867, 21.601], [3.336, 4.734, 21.892], [6.835, 0.849, 23.364], [-0.225, 8.934, 18.128], [6.835, 4.732, 21.892], [1.583, 6.148, 21.413], [1.585, 2.145, 22.989], [6.836, 9.983, 21.89], [3.334, 3.291, 23.417], [5.401, 0.281, 15.818], [7.448, 6.765, 12.226], [1.552, 2.709, 14.339], [3.325, 2.37, 19.561], [4.028, 9.678, 15.822], [0.647, 6.448, 14.74], [8.148, 1.215, 16.327], [6.696, 4.74, 11.801], [8.66, 2.433, 17.698], [5.806, 0.142, 17.613], [8.592, 7.802, 17.763], [1.338, 5.248, 15.86], [2.841, 1.435, 14.199], [8.04, 10.207, 12.945], [6.256, 8.761, 12.514], [10.138, 7.85, 14.635], [5.411, 7.839, 17.63], [3.992, 5.477, 14.737], [6.883, 7.511, 19.656], [6.702, 2.506, 13.347]]}, "notes_on_the_results": {"known_limit": "Where our DFT code holds a lanthanide's 4f shell in the core, it uses pslibrary's PAW files with an added f projector. That projector was set by agreement with VASP, so a repeat in VASP isn't wholly independent. "}, "run_times": ["melt and quench of 2 cells with the learned potential PET-MAD, 64 runs (164 atoms): 2,640 to 5,559 s each on 4 vCPUs (AMD EPYC, Intel Xeon).", "r²SCAN relaxation in our DFT code, 128 runs (164 atoms): 117 to 1,167 s each on 16 vCPUs (AMD EPYC, Intel Xeon).", "HSE06 single point in our DFT code, 4 runs (164 atoms): 481 to 775 s each on 16 vCPUs (AMD EPYC, Intel Xeon)."]}